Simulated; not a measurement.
{"formula": "CdSiAs2", "space_group": "I-42d", "property": "phonon spectrum", "method": {"name": "harmonic phonons by finite displacements in r²SCAN", "program": "The DFT code for the forces and phonopy 4.13 for the interpolation, with our own scripts for the force constants and sums", "known_error": "In our tests of r²SCAN on insulators without moments, the highest optical frequency at Γ, without any longitudinal shift, was typically 1.3% from the measured one (91 crystals) and the entropy at 298 K 1.2% (62), with nine in ten within about 6 and 4%, but one soft polar mode was 30% too low."}, "notes": ["The force constants are from frozen waves at 4 distinct wavevectors, on a superlattice that is at least 11 Å across.", "The LO–TO splitting is from Born charges and ε∞ found by perturbation theory with r²SCAN.", "The optical frequencies at Γ are without the shift of the longitudinal modes.", "The sums over the modes are given whether or not the crystal survives to each temperature, and leave out anharmonicity and thermal expansion.", "An instability between the calculated wavevectors could be missed, as could a weak one to a uniform strain.", "The Debye temperature is that of a Debye spectrum with the same mean frequency, and can lie far from the usual one, which rests on the sound waves.", "The dispersion's lines are in the reciprocal axes of the conventional cell, and run from Γ up to the wave that doubles the primitive cell. A point with * is interpolated, which is least sure for the lowest branches, and can make a real mode imaginary. At ζ = 0 the longitudinal modes have their shift for that direction.", "Wavevectors q are in the reciprocal axes of the conventional cell."], "values": {"has_imaginary_modes": false, "highest_frequency_cm-1": 408, "optical_frequencies_at_gamma_cm-1": [51, 51, 77, 83, 116, 116, 179, 179, 183, 193, 193, 194, 200, 214, 220, 367, 367, 367, 380, 386, 386], "highest_longitudinal_frequency_at_gamma_cm-1": 399, "frequencies_at_zone_boundary_cm-1": {"q = (0, 0, 1)": [43, 43, 61, 61, 62, 62, 101, 101, 143, 143, 183, 183, 190, 190, 196, 196, 216, 216, 367, 367, 381, 381, 408, 408], "q = (1/2, 1/2, 0)": [46, 46, 53, 53, 65, 65, 107, 107, 152, 152, 185, 185, 187, 187, 197, 197, 219, 219, 375, 375, 381, 381, 392, 392], "q = (1/2, 0, 1/2)": [50, 50, 58, 69, 73, 86, 104, 113, 136, 143, 163, 169, 177, 194, 206, 210, 215, 223, 362, 363, 375, 384, 386, 401]}, "dispersion_cm-1": {"(ζ, 0, 0)": {"ζ = 0": [0, 0, 0, 51, 51, 77, 83, 116, 119, 179, 182, 183, 193, 194, 196, 200, 214, 220, 367, 367, 367, 380, 386, 399], "ζ = 1/4*": [34, 37, 55, 55, 61, 78, 88, 115, 115, 162, 175, 179, 186, 198, 204, 205, 214, 220, 362, 370, 371, 375, 387, 400], "ζ = 1/2*": [47, 55, 57, 63, 81, 90, 99, 113, 125, 150, 169, 172, 173, 192, 206, 208, 216, 223, 360, 369, 371, 384, 385, 402], "ζ = 3/4*": [47, 52, 60, 61, 69, 72, 102, 107, 146, 149, 169, 175, 179, 187, 202, 202, 218, 221, 367, 373, 375, 375, 400, 406], "ζ = 1": [43, 43, 61, 61, 62, 62, 101, 101, 143, 143, 183, 183, 190, 190, 196, 196, 216, 216, 367, 367, 381, 381, 408, 408]}, "(ζ, ζ, 0)": {"ζ = 0": [0, 0, 0, 51, 51, 77, 83, 116, 119, 179, 182, 183, 193, 194, 196, 200, 214, 220, 367, 367, 367, 380, 386, 399], "ζ = 1/8*": [25, 27, 43, 52, 55, 77, 85, 115, 117, 167, 178, 185, 190, 194, 198, 206, 214, 220, 364, 367, 371, 378, 387, 398], "ζ = 1/4*": [44, 47, 49, 55, 77, 79, 93, 107, 117, 157, 175, 183, 188, 191, 204, 208, 214, 220, 365, 368, 375, 377, 390, 394], "ζ = 3/8*": [46, 49, 55, 57, 66, 73, 99, 113, 129, 160, 179, 181, 187, 188, 200, 208, 213, 221, 370, 372, 377, 385, 388, 393], "ζ = 1/2": [46, 46, 53, 53, 65, 65, 107, 107, 152, 152, 185, 185, 187, 187, 197, 197, 219, 219, 375, 375, 381, 381, 392, 392]}, "(0, 0, ζ)": {"ζ = 0": [0, 0, 0, 51, 51, 77, 85, 116, 116, 179, 179, 183, 193, 193, 194, 207, 214, 220, 367, 367, 380, 380, 386, 386], "ζ = 1/4*": [16, 16, 32, 52, 52, 75, 86, 113, 113, 180, 180, 183, 192, 192, 196, 206, 207, 223, 367, 367, 380, 381, 389, 389], "ζ = 1/2*": [32, 32, 54, 54, 54, 70, 94, 108, 108, 181, 181, 183, 191, 191, 193, 199, 206, 224, 366, 366, 380, 381, 398, 398], "ζ = 3/4*": [41, 41, 58, 58, 60, 64, 103, 103, 116, 167, 182, 182, 190, 190, 192, 199, 210, 222, 367, 367, 381, 381, 405, 405], "ζ = 1": [43, 43, 61, 61, 62, 62, 101, 101, 143, 143, 183, 183, 190, 190, 196, 196, 216, 216, 367, 367, 381, 381, 408, 408]}}, "density_of_states": {"bin_width_cm-1": 25, "percent_of_modes": [0, 7, 14, 5, 9, 3, 9, 14, 14, 0, 0, 0, 0, 0, 10, 13, 2]}, "mean_frequency_cm-1": 196, "mean_frequency_by_element_cm-1": {"Cd": 100, "Si": 332, "As": 175}, "debye_temperature_of_the_mean_frequency_K": 375, "widest_gap_cm-1": 134, "branch_groups": [{"branches": 18, "range_cm-1": [0, 226], "kinetic_energy_percent": {"As": 60, "Cd": 33}}, {"branches": 6, "range_cm-1": [360, 408], "kinetic_energy_percent": {"Si": 81, "As": 19}}], "zero_point_energy_meV_per_atom": 36.4, "vibrational_free_energy_meV_per_atom": {"50 K": 36, "100 K": 31, "200 K": 12, "298 K": -18, "600 K": -150, "1000 K": -384}, "vibrational_entropy_J_per_K_mol_atoms": {"50 K": 4.7, "100 K": 12.2, "200 K": 24.5, "298 K": 33.1, "600 K": 49.7, "1000 K": 62.2}, "isochoric_heat_capacity_J_per_K_mol_atoms": {"50 K": 7.6, "100 K": 14.3, "200 K": 20.5, "298 K": 22.7, "600 K": 24.3, "1000 K": 24.7}, "isochoric_specific_heat_at_298_K_J_per_g_K": 0.313, "mean_on_site_force_constant_N_per_m": {"Cd": 90, "Si": 200, "As": 168}, "rms_displacement_along_one_axis_at_298_K_Å": {"Cd": 0.122, "Si": 0.09, "As": 0.095}, "rms_displacement_along_one_axis_at_0_K_Å": {"Cd": 0.045, "Si": 0.049, "As": 0.042}, "rms_displacement_by_axis_at_298_K_Å": {"Cd": {"c": 0.128, "perpendicular to c": 0.119}, "Si": {"c": 0.089, "perpendicular to c": 0.09}, "As": {"c": 0.1, "perpendicular to c": 0.093}}}, "measured": ["Measured: standard entropy 150.8 J/(mol K)."], "structure": {"cell": {"a": 5.918, "c": 10.937}, "sites": [["Cd", "4a", 0, 0, 0], ["Si", "4b", 0, 0, 0.5], ["As", "8d", 0.2905, 0.25, 0.125]], "relaxed_in": "r²SCAN", "starting_structure": "a calculated one from the Materials Project"}, "ground_state": {"method": "r²SCAN", "program": "dft", "energy_above_hull_meV_per_atom": 0, "magnetic_order": "none"}, "notes_on_the_results": {"notes": ["The zone's boundary is listed only where a wave doubles the cell. The softest mode there has 67% of its kinetic energy on Cd and 33% on As, and moves the atoms mostly perpendicular to c. Cd moves furthest.", "The remaining notes are on the crystal's structure and ground state.", "At its size, the gap in r²SCAN is typically 20 to 40% too narrow, by our tests, and can be under half the real one."]}, "run_times": {"this_property": ["r²SCAN single point, 9 runs (8 atoms, 128 k-points): 20 to 40 s each on 4 vCPUs (AMD EPYC), summing to 4.8 min.", "r²SCAN single point, 23 runs (16 atoms, 64 k-points): 16 to 26 s each on 16 vCPUs (AMD EPYC), summing to 7.4 min.", "r²SCAN DFPT permittivity and Born charges with their ground state (8 atoms, 147 k-points, further k-points of its own for the field's response): 89 s on 4 vCPUs (Intel Xeon 6975P-C).", "phonopy, phonon spectrum and thermal properties from given force constants (8 atoms): 2 s on 4 vCPUs (AMD EPYC).", "phonopy, phonon density of states from given force constants (8 atoms): 2 s on 4 vCPUs (AMD EPYC).", "phonopy, phonon dispersion from given force constants (8 atoms): 2 s on 4 vCPUs (AMD EPYC).", "Together these used 2.4 vCPU-hours."]}}